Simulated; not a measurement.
{"formula": "NiIrTe6", "space_group": "R-3", "property": "electric field gradients and quadrupole couplings", "method": {"name": "r²SCAN", "program": "our DFT code", "known_error": "These runs use's own PAW data, which differ from the ground state's."}, "notes": ["The gradients are for atoms at rest. Vzz is the tensor's principal value of largest size. A coupling is the size of eQVzz/h, for the isotope's tabulated quadrupole moment Q (Stone, IAEA, INDC(NDS)-0833, 2021).", "Spin–orbit coupling is left out, which can move the gradients at and beside Ir and Te. In our tests it moved some heavy elements' by next to nothing, and Bi's in Bi₂Se₃ by over half."], "caution": "Some of these results are doubtful; see the notes after them.", "values": {"sites": {"Ni": {"Vzz_1e21_V_per_m2": -1.34, "asymmetry": 0.0, "isotope": "61Ni", "quadrupole_coupling_size_MHz": 5.23, "highest_NQR_line_MHz": 2.62}, "Ir": {"Vzz_1e21_V_per_m2": -2.21, "asymmetry": 0.0, "Vzz_axis": "along c", "isotope": "191Ir", "quadrupole_coupling_size_MHz": 43.6, "highest_NQR_line_MHz": 21.8}, "Te": {"Vzz_1e21_V_per_m2": -17.0, "asymmetry": 0.62}}}, "structure": {"cell": {"a": 6.518, "c": 16.079}, "sites": [["Ni", "3a", 0, 0, 0], ["Ir", "3b", 0, 0, 0.5], ["Te", "18f", 0.0035, 0.3095, 0.7485]], "relaxed_in": "r²SCAN", "starting_structure": "a calculated one from the Alexandria database"}, "ground_state": {"method": "r²SCAN", "program": "our DFT code", "energy_above_hull_meV_per_atom": 122, "magnetic_order": "none"}, "notes_on_the_results": {"notes": ["At Ir, a coarser mesh of k-points changes the gradient by 9%.", "By Löwdin's projections in our DFT code, Ir's d orbitals hold 8.12 electrons, and dxy + dx²−y² − (dxz + dyz)/2 − dz² is −0.09, with z along the axis of Vzz. These counts move charge from anions to cations, so they compare only between sites with like neighbours, and to about 0.03 electron. A positive imbalance makes Vzz more positive, but uneven p orbitals, which aren't counted, often outweigh it.", "The gradient at Ir is less sure than the known error says.", "The gradient at Ni is less sure than the known error says. In our repeats of gradients over 0.3 × 10²¹ V/m² that passed our other checks, our DFT code's and VASP's sizes differed by over a quarter at 17 of 48 sites of Ni, against 4% of the sites of most other elements.", "At Ni and Te, a coarser mesh of k-points may change the gradient by up to a quarter, or by 0.04 × 10²¹ V/m² where it is small."]}, "run_times": {"this_property": ["Our DFT code, r²SCAN single point with electric field gradients (8 atoms, 13×13×13 k-mesh): 65 s on 16 vCPUs (Intel Xeon).", "Our DFT code, r²SCAN single point with electric field gradients on a coarser k-mesh as a check (8 atoms, 10×10×10 k-mesh): 2.6 min on 4 vCPUs (Intel Xeon).", "Our DFT code, r²SCAN single point (8 atoms, 448 k-points): 48 s on 4 vCPUs (Intel Xeon).", "Together these used 31 vCPU-minutes."]}}